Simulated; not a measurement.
{"formula": "Rb2ZnSiTe4", "space_group": "I-42m", "property": "spin–orbit splittings at the band edges", "method": {"name": "r²SCAN with spin–orbit coupling", "program": "dft", "known_error": "In our tests on 11 semiconductors with no atom heavier than tellurium, r²SCAN's split-off energies were typically 5% under the measured ones (in Carrier and Wei, arXiv:cond-mat/0403409), while its gaps are usually too narrow, and its spin splittings have had only one test against measurement (Sakano et al., arXiv:1205.3005)."}, "notes": ["The bands, and so the gap, were made self-consistent with spin–orbit coupling, with no atom moved.", "Coordinates of k are in the reciprocal axes of the conventional cell.", "The remaining notes are on the crystal's structure and ground state.", "The gap in r²SCAN+rVV10 is typically 20 to 30% too narrow, by our tests.", "With spin–orbit coupling a gap in r²SCAN+rVV10 is usually too narrow, so it needn't be nearer the real one than the gap without."], "structure": {"cell": {"a": 8.723, "c": 6.962}, "sites": [["Rb", "4c", 0, 0.5, 0], ["Zn", "2a", 0, 0, 0], ["Si", "2b", 0, 0, 0.5], ["Te", "8i", 0.1582, 0.1582, 0.266]], "relaxed_in": "r²SCAN+rVV10", "starting_structure": "a guess, made by putting other elements into a structure that a learned potential had relaxed, and scaling its cell"}, "values": {"r²SCAN_gap_without_the_coupling_eV": 1.36, "r²SCAN_gap_with_the_coupling_eV": 1.11, "valence_top_at": "Γ", "conduction_bottom_at": "zone-boundary point k = (1, 0, 0)", "valence_spin_splitting_meV": 0, "valence_spin_splitting_coefficient_α_eV_Å": "under 0.05", "conduction_spin_splitting_meV": 0, "conduction_spin_splitting_coefficient_α_eV_Å": 0.1}, "ground_state": {"method": "r²SCAN+rVV10", "program": "dft", "energy_above_hull_meV_per_atom": 0, "magnetic_order": "none"}, "notes_on_the_results": {"notes": ["Without the coupling, neither edge is a threefold level that lies clear of the other bands, so no split-off energy is given.", "Spins at the valence edge: the band's two branches lie within 1 meV of each other. Near Γ they have no splitting that is linear in k, or one with a coefficient under 0.05 eV Å. The fit gives about 0.036, which is too small to be resolved here.", "Spins at the conduction edge: the band's two branches lie within 1 meV of each other. Near the zone-boundary point k = (1, 0, 0) they part by 2αk, with a linear coefficient α of 0.10 eV Å across [0 0 1] and next to nothing along it. The spins turn the opposite way to k as k goes round the point, in Dresselhaus's pattern. Their component along any one axis makes up at most 50% of their squared length, with each direction of k weighted by its splitting squared. Rashba's pattern makes up 0% of the spins' squared length, with the same weights."]}, "run_times": {"this_property": ["r²SCAN single point, 2 runs (8 atoms): 10 s (32 k-points) and 24 s (192 k-points) on 4 vCPUs (Intel Xeon).", "r²SCAN single point with band energies, 3 runs (8 atoms, 32 k-points): from 12 s (bands at 8 k-points) to 30 s (bands at 36 k-points) on 4 vCPUs (Intel Xeon), summing to 57 s.", "r²SCAN+SOC single point with band energies (8 atoms, 32 k-points, with a search for the band edges over many further k-points): 27 s on 16 vCPUs (Intel Xeon).", "Together these used 13 vCPU-minutes."]}}